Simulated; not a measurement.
{"formula": "K5AuO2I2", "space_group": "Pbam", "property": "relaxed structure and formation energy", "method": {"name": "r²SCAN+rVV10", "program": "dft", "known_error": "On compounds with a large volume per atom in our tests, it missed measured formation enthalpies by 0.06 eV per atom and volumes by 1.7% on average. Its competing phases and elements may have used one too. Put on one zero, their energies agreed within 0.13 meV per atom in nine of ten, but about one magnetic run in fifty ended in another state."}, "notes": ["A learned potential took the relaxation's first steps, and DFT finished it. No distortion of lower symmetry was looked for, except any that an order of spins or orbitals brings, so the crystal may be unstable against one.", "The values with spin–orbit coupling rest on a further run, with no atom moved. All the others leave it out.", "The hull is built from a list of measured and predicted phases of these elements, in the same method. Most of those were relaxed by a learned potential and then loosely by DFT, which in a few left the potential's cell as it was.", "In our tests the cohesive energies of 22 transition metals missed by 0.4 eV per atom on average, and a compound carries its elements' errors in proportion.", "A label such as K1 counts that element's sites, in the structure's order.", "The formation energy is relative to bcc K, fcc Au, O₂ molecules and solid I₂.", "Our list of phases has no other structure of this formula, so none was compared.", "In our tests on compounds of Rh, Ir, Pd, Pt or Au with oxygen or a halogen, the gap in r²SCAN+rVV10 was typically 30 to 50% narrower than HSE06's, which may itself be too wide."], "structure": {"cell": {"a": 7.131, "b": 13.928, "c": 5.459}, "sites": [["K", "2a", 0, 0, 0], ["K", "4g", 0.0966, 0.2608, 0], ["K", "4h", 0.1684, 0.6008, 0.5], ["Au", "2c", 0, 0.5, 0], ["O", "4g", 0.1837, 0.6108, 0], ["I", "4h", 0.1537, 0.8551, 0.5]], "relaxed_in": "r²SCAN+rVV10", "before_relaxation": {"source": "a measured one from the Crystallography Open Database", "space_group": "Pbam", "cell": {"a": 7.204, "b": 14.027, "c": 5.511}, "sites": [["K", "2a", 0, 0, 0], ["K", "4g", 0.1006, 0.2616, 0], ["K", "4h", 0.1701, 0.6013, 0.5], ["Au", "2c", 0, 0.5, 0], ["O", "4g", 0.1811, 0.6103, 0], ["I", "4h", 0.1505, 0.8547, 0.5]]}}, "values": {"formation_energy_eV_per_atom": -1.422, "energy_above_hull_meV_per_atom": 0, "cohesive_energy_eV_per_atom": 3.13, "band_gap_eV": 2.56, "gap_is_direct": false, "least_direct_gap_eV": 2.58, "density_g_per_cm3": 4.15, "volume_Å3_per_atom": 27.11, "magnetic_order": "none", "formation_energy_with_spin_orbit_eV_per_atom": -1.415, "band_gap_with_spin_orbit_eV": 2.46, "least_direct_gap_with_spin_orbit_eV": 2.51, "dimensions_of_bonding": 3, "is_polar": false, "nearest_neighbours_Å": {"Au–O": 2.02, "K–O": 2.61, "K–I": 3.51}, "neighbours": {"K1": "2 O at 2.73 Å (180° apart), 2 Au at 3.57 Å and 4 I at 3.57 Å [KO₂I₄ octahedron, angles 80 to 100°]", "K2": "2 O at 2.61 and 2.68 Å (169° apart), 1 Au at 3.40 Å, 4 I (2 at 3.51 and 2 at 3.64 Å) and 2 K at 3.58 Å [KO₂I₄ octahedron, angles 80 to 102°]", "K3": "2 O at 2.74 Å (173° apart), 2 Au at 3.30 Å, 4 I at 3.51 to 3.72 Å and 1 K at 3.70 Å [KO₂I₄ octahedron, angles 79 to 120°]", "Au": "2 O at 2.02 Å (180° apart)", "O": "1 Au at 2.02 Å and 5 K at 2.61 to 2.74 Å", "I": "10 K at 3.51 to 3.72 Å"}, "lowest_mixture_of_other_formulas": [{"formula": "K3AuO2", "space_group": "P4_12_12", "share_of_atoms": 0.6, "formation_energy_eV_per_atom": -1.182, "structure_is_by_analogy": true}, {"formula": "KI", "space_group": "Fm-3m", "share_of_atoms": 0.4, "formation_energy_eV_per_atom": -1.693, "structure_is_from": "the Materials Project"}], "energy_above_that_mixture_meV_per_atom": -36}, "measured": ["Measured at an unlisted temperature: a = 7.204 Å, b = 14.027 Å and c = 5.511 Å (Hoppe and Schneider, Journal of the Less Common Metals, 1988; COD 1510185). The relaxed volume is 2.6% smaller. In the measured cell, the relaxed fractional coordinates put every atom within 0.04 Å of its measured place.", "Measured: volume 27.84 Å³/atom (diffraction)."], "notes_on_the_results": {"notes": ["The relaxed crystal is itself among the listed phases, one from the Materials Project, and the Materials Project or the COD lists a sample in its space group.", "No moments survive from a start with parallel spins.", "The band gap is indirect, from a point near k = (0.44, 0, 0.04) to Γ. The least direct gap lies at Γ. Here k is in the reciprocal axes of the conventional cell."]}, "run_times": {"relaxation_and_ground_state": ["r²SCAN+rVV10 single point, 2 runs (20 atoms): 13 s (12 k-points) and 28 s (16 k-points, spin-polarised) on 4 vCPUs (AMD EPYC).", "r²SCAN+rVV10 single point (20 atoms, 80 k-points): 13 s on 16 vCPUs (AMD EPYC).", "r²SCAN+rVV10 relaxation (20 atoms, 16 k-points, 5 steps): 12 s on 16 vCPUs (AMD EPYC).", "r²SCAN+rVV10 single point with band energies, 2 runs (20 atoms, 24 k-points): 12 s (bands at 16 k-points) and 19 s (bands at 42 k-points) on 16 vCPUs (AMD EPYC).", "r²SCAN+rVV10 single point with band energies (20 atoms, 24 k-points, bands at 7 k-points): 20 s on 4 vCPUs (AMD EPYC).", "r²SCAN+rVV10+SOC single point with band energies (20 atoms, 12 k-points, bands at 12 k-points): 29 s on 16 vCPUs (AMD EPYC).", "Together these used 27 vCPU-minutes."]}}